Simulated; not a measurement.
{"formula": "Rb2KAlAs2", "space_group": "Ibam", "property": "electric field gradients and quadrupole couplings", "method": {"name": "r²SCAN+rVV10", "program": "dft", "known_error": "In our tests on 74 crystals, 83 quadrupole couplings of various elements lay typically 10% from the measured ones, and within 25% four times in five, though small ones can be far off."}, "notes": ["The gradients are for atoms at rest. Vzz is the tensor's principal value of largest size. A coupling is the size of eQVzz/h, for the isotope's tabulated quadrupole moment Q (Stone, IAEA, INDC(NDS)-0833, 2021)."], "caution": "Some of these results are doubtful; see the notes after them.", "structure": {"cell": {"a": 7.636, "b": 15.04, "c": 6.67}, "sites": [["Rb", "8j", 0.231, 0.3225, 0], ["K", "4a", 0, 0, 0.25], ["Al", "4b", 0.5, 0, 0.25], ["As", "8j", 0.1795, 0.5892, 0]], "relaxed_in": "r²SCAN+rVV10", "starting_structure": "a calculated one from the Open Quantum Materials Database"}, "values": {"sites": {"Rb": {"Vzz_1e21_V_per_m2": -5.78, "asymmetry": 0.77, "isotope": "87Rb", "quadrupole_coupling_size_MHz": 18.6, "highest_NQR_line_MHz": 10.2}, "K": {"Vzz_1e21_V_per_m2": -4.04, "asymmetry": 0.31, "isotope": "39K", "quadrupole_coupling_size_MHz": 5.89, "highest_NQR_line_MHz": 2.99}, "Al": {"Vzz_1e21_V_per_m2": 0.167, "asymmetry": 0.81, "isotope": "27Al", "quadrupole_coupling_size_MHz": 0.592, "highest_NQR_line_MHz": 0.161}, "As": {"Vzz_1e21_V_per_m2": -10.0, "asymmetry": 0.02, "Vzz_axis": "at 87° to its shortest bond (to Al)", "isotope": "75As", "quadrupole_coupling_size_MHz": 75.4, "highest_NQR_line_MHz": 37.7}}}, "ground_state": {"method": "r²SCAN+rVV10", "program": "dft", "energy_above_hull_meV_per_atom": 0, "magnetic_order": "none"}, "notes_on_the_results": {"notes": ["Among the atoms of As, Vzz lies along 2 different directions.", "By Löwdin's projections, As's p orbital along the axis of Vzz holds 1.66 electrons, and the two across it 1.38 each on average. These counts move charge from anions to cations, so they compare only between sites with like neighbours, and to about 0.03 electron. In our tests such counts followed large changes of a gradient, but not always those of about 10%.", "Where the asymmetry is near 1, Vzz's sign and axis say little.", "The remaining notes are on the crystal's structure and ground state.", "At its size, the gap in r²SCAN+rVV10 is typically 20 to 40% too narrow, by our tests, and can be under half the real one."]}, "run_times": {"this_property": ["r²SCAN+rVV10 single point with electric field gradients (12 atoms, 96 k-points): 26 s on 4 vCPUs (Intel Xeon).", "r²SCAN+rVV10 single point (12 atoms, 96 k-points): 34 s on 4 vCPUs (Intel Xeon).", "Together these used 4.0 vCPU-minutes."]}}